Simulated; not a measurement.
{"formula": "Sr2BiPdO6", "space_group": "P2_1/c", "property": "plasma frequency and Fermi velocity", "method": {"name": "r²SCAN", "program": "The DFT code and BoltzTraP2 26.3.1", "known_error": "In our tests on 28 metals, its plasma frequencies missed the measured ones by 13% in the median and were mostly too high, most of all in the magnets Fe and FeSn, at 1.7 and 2.6 times the measured."}, "notes": ["BoltzTraP2 interpolated the bands from 534 irreducible k-points. The sums over the Fermi surface are at 300 K, without spin–orbit coupling. The plasma frequency is Drude's, unscreened. All electrons are taken to have one mean free path λ, which isn't calculated. Correlations that make electrons heavier are left out."], "structure": {"cell": {"a": 5.768, "b": 5.815, "c": 9.973, "beta": 124.94}, "sites": [["Sr", "4e", 0.2601, 0.0396, 0.7514], ["Bi", "2a", 0, 0, 0], ["Pd", "2d", 0.5, 0, 0.5], ["O", "4e", 0.1806, 0.0196, 0.2569], ["O", "4e", 0.257, 0.7049, 0.0401], ["O", "4e", 0.3376, 0.2168, 0.0401]], "relaxed_in": "r²SCAN", "starting_structure": "a calculated one from the Alexandria database"}, "values": {"plasma_frequency_eV": 2.49, "rms_fermi_velocity_1e5_m_per_s": 4.28, "resistivity_times_mean_free_path_1e-16_ohm_m2": 34.6, "lowest_plasma_frequency_eV": 2.44, "highest_plasma_frequency_eV": 2.57, "resistivity_times_mean_free_path_along_best_axis_1e-16_ohm_m2": 33.4, "resistivity_times_mean_free_path_along_worst_axis_1e-16_ohm_m2": 35.6}, "ground_state": {"method": "r²SCAN", "program": "dft", "energy_above_hull_meV_per_atom": 27, "magnetic_order": "none"}, "notes_on_the_results": {"notes": ["The plasma frequency is 2.57 eV at 15° from the normal to the ab plane, 2.47 at 15° from a and 2.44 along b, with a root mean square of 2.49. On their own k-mesh, these sums have 0.18 states per eV and atom at the Fermi level.", "The resistivity times λ is 33.4 × 10⁻¹⁶ Ω m² at 26° from the normal to the bc plane, 34.9 at 6° from [10−1] and 35.6 along b, with a harmonic mean of 34.6."]}, "run_times": {"this_property": ["r²SCAN single point with band energies, 5 runs (20 atoms, 168 k-points): from 21 s (bands at 226 k-points) to 56 s (bands at 320 k-points) on 16 vCPUs (AMD EPYC), summing to 3.1 min.", "BoltzTraP2, band interpolation and Boltzmann transport, 3 runs (20 atoms, 2 bands): from 3 s (84 irreducible k-points) to 4 s (534 irreducible k-points) on 4 vCPUs (AMD EPYC), summing to 10 s.", "Together these used 51 vCPU-minutes."]}}